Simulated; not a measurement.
{"material": "amorphous Si₅₀Sr₄₀Ca₁₀ oxynitride with 35% N", "family": "silicate glasses and oxynitrides", "design": {"base": "Si", "second": "Sr", "second_percent": 40, "third": "Ca", "third_percent": 10, "fourth": null, "fourth_percent": 0, "nitrogen": 35}, "nominal_atomic_percent": {"Ca": 4.39, "N": 19.63, "O": 36.45, "Si": 21.96, "Sr": 17.57}, "method": "One cell of this glass, which learned potentials quenched from the melt and DFT then relaxed. One cell's values scatter about the glass's. Springs kept the hot anions from pairing. So fast a quench leaves more disorder than a real glass has, and the composition may really crystallise or unmix. VASP then calculated the cells in r²SCAN+rVV10 at one k-point, without spin. A cell counts as relaxed if no force is over 0.15 eV/Å. A learned potential proposes how the ions follow a strain or a field, and directions in which it slides are pinned. That can leave one cell's modulus a fifth too high. The moduli are Voigt's averages, an upper bound. Neighbours are counted within 1.32 times the cation's usual distance to its three nearest anions, and their means are over the cations. The mean bond length averages each kind of bond's median. The formation energy is from the elements' crystals and molecules, whose runs had their own cutoff and k-meshes, with no correction. The electrons' responses are plain r²SCAN's. The spectrum is of independent electrons on a finer mesh, with the empty bands raised by HSE06's shift. Tauc's line is fitted where α is 30,000 to 200,000 per cm, and no gap is given where it ends well below the cells' lowest transitions. The index is at 633 nm, from ε∞ in a finite field, with that spectrum's dispersion.", "check_against_measurements": {"summary": "Against measurements on dense films and bulk glasses of oxides and oxynitrides, this method's mean error, and its root-mean-square error in a change, were: density 1% low and 5% (45 cases); Young's modulus 18% low and 21% (29 cases); index 1% high and 3% (34 cases); dielectric constant κ 3% low and 37% (76 cases); Tauc gap 13% low and 23% (31 cases, and 1 with no value). Over amorphous materials of all sorts, they were 1% high and 2% for 50 bond lengths, and 1% high and 13% for 53 coordination numbers. No formation energy or thermal conductivity was compared.", "properties": {"density": {"bar": "met", "least_change_taken_as_resolved": "12%"}, "Young's modulus": {"bar": "missed, with an error in a change of 21% (23% among films), against a bar of 11% and 64% for predicting no change", "least_change_taken_as_resolved": "26%"}, "refractive index": {"bar": "missed, with an error in a change of 4.1% among films, against a bar of 3.5% and 19% for predicting no change", "least_change_taken_as_resolved": "7%"}, "dielectric constant κ": {"bar": "missed, with an error in a change of 37% (45% among films), against a bar of 15% and 90% for predicting no change", "least_change_taken_as_resolved": "45%"}, "Tauc gap": {"bar": "missed, with an error in a change of 23%, against a bar of 9% and 39% for predicting no change", "least_change_taken_as_resolved": "26%"}, "mean bond length": {"bar": "missed, with an error in a change of 2.7% among films, against a bar of 2% and 22% for predicting no change", "least_change_taken_as_resolved": "4%"}, "mean coordination number": {"bar": "missed, with an error in a change of 13% (15% among films), against a bar of 10% and 69% for predicting no change", "least_change_taken_as_resolved": "17%"}}}, "atoms_in_the_cell": {"Ca": 4, "N": 20, "O": 38, "Si": 23, "Sr": 18}, "density_g_per_cm3": 3.58, "youngs_modulus_gpa": 80.941, "mean_coordination": 5.467, "mean_bond_length_angstrom": 2.287, "formation_energy_ev_per_atom": -2.474, "bulk_modulus_gpa": 63.501, "shear_modulus_gpa": 31.432, "failures": [], "structure_from_the_learned_potential": {"cubic_cell_side_angstrom": 11.528, "positions_angstrom": {"Ca": [[8.768, 4.32, 7.245], [6.519, 10.607, 6.558], [2.382, 2.909, 10.643], [1.518, 1.601, 3.195]], "N": [[3.972, 1.651, 9.194], [10.375, 4.935, 0.129], [3.802, 4.145, 0.706], [0.209, 8.544, 4.184], [11.282, 4.429, 6.551], [6.729, 5.628, 6.483], [7.221, 0.788, 0.352], [10.677, 5.827, 8.989], [3.378, 11.499, 7.274], [5.093, 6.609, 11.421], [9.814, 2.104, 6.832], [5.46, 2.265, 2.105], [9.235, 6.705, 6.854], [3.144, 8.779, 3.388], [8.19, 2.069, 2.811], [0.89, 9.586, 10.738], [3.261, 5.025, 9.802], [8.903, 4.787, 2.485], [6.958, 8.434, 7.016], [3.568, 9.14, 11.395]], "O": [[1.671, 5.649, 7.808], [4.605, 4.362, 5.428], [8.483, 7.061, 9.665], [1.328, 0.995, 8.911], [2.941, 1.572, 1.119], [9.438, 3.699, 4.82], [1.608, 7.197, 0.345], [8.043, 7.32, 4.642], [9.076, 3.611, 9.615], [5.904, 4.414, 10.223], [6.282, 9.094, 11.238], [8.487, 11.348, 5.987], [0.197, 2.451, 4.698], [5.814, 11.091, 8.849], [11.402, 9.377, 1.569], [11.389, 0.351, 0.312], [2.84, 0.46, 4.58], [6.93, 3.873, 4.329], [2.275, 9.466, 5.818], [2.243, 7.73, 9.37], [4.666, 10.297, 5.105], [9.538, 9.965, 3.425], [3.128, 3.236, 3.175], [5.993, 8.742, 3.705], [4.056, 6.636, 7.835], [2.561, 2.691, 7.085], [5.818, 6.205, 3.911], [7.509, 7.445, 2.004], [4.845, 10.646, 2.294], [0.161, 5.08, 2.598], [5.717, 1.458, 7.028], [0.232, 3.742, 9.403], [2.158, 6.81, 4.883], [10.734, 11.082, 7.213], [8.674, 0.455, 8.629], [0.356, 11.193, 3.286], [10.337, 8.552, 8.511], [9.668, 9.82, 11.295]], "Si": [[0.275, 4.877, 8.065], [2.822, 6.286, 8.814], [10.376, 4.79, 1.754], [6.967, 1.733, 1.686], [3.172, 10.887, 5.68], [2.606, 1.406, 8.055], [7.668, 7.085, 6.319], [2.094, 8.403, 10.913], [4.597, 9.631, 3.489], [4.831, 0.625, 8.133], [8.358, 3.576, 3.542], [6.033, 5.007, 5.076], [9.418, 0.514, 7.163], [11.133, 9.751, 3.152], [10.712, 3.037, 5.795], [4.945, 8.238, 11.469], [4.499, 5.022, 10.971], [1.871, 8.379, 4.486], [3.907, 2.822, 1.748], [6.898, 7.392, 3.456], [10.352, 4.51, 10.057], [9.631, 7.104, 8.451], [11.189, 10.305, 0.148]], "Sr": [[4.459, 7.6, 5.797], [4.866, 11.507, 11.399], [2.115, 4.294, 5.334], [7.826, 9.976, 1.541], [4.952, 1.991, 4.567], [7.141, 2.051, 9.772], [9.771, 9.225, 5.974], [1.029, 9.951, 8.252], [10.528, 6.169, 4.589], [10.708, 1.37, 9.713], [4.591, 3.865, 7.885], [2.294, 10.557, 1.65], [7.521, 5.611, 0.398], [2.61, 6.01, 2.102], [9.805, 0.763, 4.095], [8.049, 9.775, 9.501], [10.814, 7.498, 11.182], [6.176, 6.856, 8.916]]}}, "structure_relaxed_by_dft": {"cubic_cell_side_angstrom": 11.492, "positions_angstrom": {"Ca": [[8.711, 4.309, 7.242], [6.495, 10.568, 6.514], [2.379, 2.893, 10.607], [1.474, 1.603, 3.157]], "N": [[3.959, 1.65, 9.166], [10.38, 4.931, 0.138], [3.807, 4.132, 0.703], [0.201, 8.493, 4.171], [11.234, 4.424, 6.523], [6.699, 5.604, 6.454], [7.217, 0.775, 0.325], [10.664, 5.811, 8.962], [3.359, 11.478, 7.239], [5.081, 6.585, 11.395], [9.762, 2.112, 6.837], [5.441, 2.234, 2.069], [9.203, 6.67, 6.842], [3.143, 8.746, 3.381], [8.159, 2.042, 2.804], [0.891, 9.576, 10.726], [3.245, 5.005, 9.766], [8.881, 4.765, 2.471], [6.938, 8.408, 6.997], [3.564, 9.116, 11.362]], "O": [[1.673, 5.635, 7.763], [4.572, 4.346, 5.397], [8.476, 7.037, 9.655], [1.319, 0.985, 8.905], [2.916, 1.57, 1.091], [9.386, 3.685, 4.816], [1.594, 7.183, 0.37], [8.026, 7.283, 4.622], [9.055, 3.604, 9.601], [5.888, 4.404, 10.168], [6.278, 9.071, 11.196], [8.461, 11.304, 5.978], [0.178, 2.431, 4.687], [5.789, 11.048, 8.804], [11.331, 9.335, 1.566], [11.377, 0.378, 0.37], [2.813, 0.464, 4.54], [6.886, 3.85, 4.293], [2.258, 9.437, 5.802], [2.21, 7.704, 9.351], [4.645, 10.274, 5.083], [9.49, 9.925, 3.436], [3.114, 3.202, 3.158], [5.996, 8.731, 3.691], [4.053, 6.64, 7.82], [2.529, 2.709, 7.082], [5.791, 6.194, 3.884], [7.495, 7.418, 1.976], [4.85, 10.621, 2.277], [0.195, 4.988, 2.621], [5.705, 1.473, 6.998], [0.244, 3.717, 9.367], [2.156, 6.774, 4.868], [10.706, 11.058, 7.203], [8.637, 0.453, 8.617], [0.35, 11.143, 3.292], [10.317, 8.532, 8.483], [9.637, 9.841, 11.24]], "Si": [[0.283, 4.855, 8.032], [2.809, 6.271, 8.784], [10.369, 4.744, 1.76], [6.95, 1.711, 1.664], [3.146, 10.862, 5.65], [2.588, 1.412, 8.037], [7.644, 7.06, 6.297], [2.087, 8.382, 10.892], [4.59, 9.604, 3.473], [4.81, 0.631, 8.096], [8.325, 3.558, 3.527], [6.003, 4.989, 5.044], [9.384, 0.521, 7.156], [11.085, 9.703, 3.154], [10.661, 3.029, 5.787], [4.941, 8.214, 11.435], [4.486, 5.008, 10.929], [1.862, 8.344, 4.47], [3.893, 2.805, 1.729], [6.887, 7.372, 3.435], [10.34, 4.503, 10.033], [9.614, 7.079, 8.428], [11.156, 10.297, 0.166]], "Sr": [[4.445, 7.572, 5.772], [4.845, 11.482, 11.346], [2.093, 4.271, 5.293], [7.821, 9.954, 1.531], [4.924, 1.978, 4.538], [7.112, 2.049, 9.727], [9.759, 9.19, 5.974], [1.041, 9.934, 8.24], [10.512, 6.139, 4.598], [10.66, 1.358, 9.718], [4.595, 3.872, 7.844], [2.283, 10.53, 1.638], [7.518, 5.586, 0.367], [2.633, 6.001, 2.105], [9.77, 0.752, 4.107], [8.017, 9.748, 9.46], [10.767, 7.501, 11.156], [6.165, 6.838, 8.893]]}}, "run_times": ["melt and quench on the learned potential PET-MAD-S 1.6 (with VASP's single points, to correct its pressure), 6 runs (100 to 103 atoms): 5,651 to 7,016 s each on 4 vCPUs (AMD EPYC, Intel Xeon).", "r²SCAN+rVV10 relaxation in VASP, 6 runs (100 to 103 atoms): 254 to 3,477 s each on 16 vCPUs (AMD EPYC, Intel Xeon).", "r²SCAN response to a field in VASP, 4 runs (100 to 103 atoms): 1,003 to 1,655 s each on 16 vCPUs (AMD EPYC, Intel Xeon).", "r²SCAN+rVV10 force constants in VASP, 4 runs (100 to 103 atoms): 551 to 1,159 s each on 16 vCPUs (AMD EPYC).", "r²SCAN+rVV10 elastic constants in VASP, 5 runs (100 to 103 atoms): 828 to 1,629 s each on 16 vCPUs (AMD EPYC, Intel Xeon).", "HSE06 levels in VASP, 4 runs (100 to 103 atoms): 247 to 321 s each on 16 vCPUs (AMD EPYC).", "r²SCAN optical spectrum in VASP, 4 runs (100 to 103 atoms): 569 to 967 s each on 16 vCPUs (AMD EPYC).", "r²SCAN+rVV10 elastic constants in VASP, with no result: 1,439 s on 16 vCPUs (Intel Xeon)."]}